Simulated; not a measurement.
{"formula": "NaVO2F2", "space_group": "P2_1", "property": "spontaneous polarisation and its reversal", "method": {"name": "r²SCAN, by the Berry phase along a path from a relaxed non-polar structure, at 0 K", "program": "The DFT code, with our own scripts for that structure, the path, the branch and the barrier", "known_error": "In our tests on 22 ferroelectric phases, the polarisation at 0 K was typically 28% from the one measured at finite temperature and usually too high, by half or more in all five with barriers under 5 meV per atom. At worst it was 6.6 times the measured one in SrBi₂Ta₂O₉ and 3.5 times in Sn₂P₂S₆, or 1.9 and 2.3 times other published values, which we took up only after seeing those misses. No measurement tests the barrier or the field."}, "notes": ["The polarisation is the change from the reference, a non-polar structure halfway to the reversed crystal, on the one branch that the Berry phase follows over 6 points of a path from there to the crystal, which are interpolated and not relaxed. It is the charge that this route carries, and one that moves other atoms, or turns whole molecules, can give another size or the opposite sign.", "The reference was relaxed with its symmetry held, and is given with its own axes, origin and order of sites.", "The shifts of the crystal's sites run from the reference to the crystal, and are measured from the mean of the F atoms.", "The reference is the top of the path. Another route could be easier.", "The ideal field comes from the path's steepest slope of the energy against the polarisation, with the whole crystal turning over at once. Real crystals switch at far lower fields, by moving the walls between domains, if they don't break down first.", "Of four far references that were found, DFT was given only the one that a learned potential, PET-OMat, chose after relaxing each itself. No value here is the potential's.", "The remaining notes are on the crystal's structure and ground state.", "In a chromate or an alkali metal's vanadate, the gap in r²SCAN can be too wide, as four were by 15 to 23% in our tests."], "caution": "Some of these results are doubtful; see the notes after them.", "structure": {"cell": {"a": 6.38, "b": 3.532, "c": 7.151, "beta": 109.55}, "sites": [["Na", "2a", 0.1294, 0, 0.2143], ["V", "2a", 0.3638, 0.0394, 0.7854], ["O", "2a", 0.2162, 0.0427, 0.5582], ["O", "2a", 0.4065, 0.5116, 0.8598], ["F", "2a", 0.1237, 0.9988, 0.8873], ["F", "2a", 0.3587, 0.4985, 0.2423]], "relaxed_in": "r²SCAN", "starting_structure": "a measured one from the Crystallography Open Database"}, "values": {"spontaneous_polarisation_μC_per_cm2": 17.6, "switching_barrier_upper_bound_meV_per_atom": 1.1, "polar_well_depth_upper_bound_meV_per_atom": 1.1, "ideal_switching_field_upper_bound_MV_per_cm": 1.2, "its_components_along_the_axes_μC_per_cm2": {"b": 17.6}, "quanta_between_branches_μC_per_cm2": {"b": 37.3}, "shifts_along_the_polarisation_Å": {"Na": 0.0, "V": 0.14, "O1": 0.16, "O2": 0.05, "F1": 0.0, "F2": 0.0}, "reference_band_gap_eV": 2.35, "reference_energy_above_the_crystal_meV_per_atom": 1.1, "reference_structure": {"space_group": "P2_1/m", "cell": {"a": 6.411, "b": 3.499, "c": 7.16, "beta": 109.5}, "sites": [["Na", "2e", 0.1296, 0.25, 0.2135], ["V", "2e", 0.3632, 0.25, 0.7847], ["O", "2e", 0.2157, 0.25, 0.5583], ["O", "2e", 0.5943, 0.25, 0.1399], ["F", "2e", 0.1226, 0.25, 0.887], ["F", "2e", 0.6393, 0.25, 0.7546]]}}, "ground_state": {"method": "r²SCAN", "program": "dft", "energy_above_hull_meV_per_atom": 0, "magnetic_order": "none"}, "notes_on_the_results": {"notes": ["The path has a gap at every point that was calculated.", "The search went on to far references, which take a large shear, or a shift of over 1.2 Å for some atom or 0.56 Å as a root mean square. Their paths' values are printed only for comparison, since a real crystal may well not switch by so long a route.", "A far one, in space group Cmcm, lies 14.3 meV per atom above the crystal. Its unrelaxed path's barrier is 14.3 meV per atom, and it carries 17.6 μC/cm²."]}, "run_times": {"this_property": ["r²SCAN relaxation, 2 runs (12 atoms, 60 k-points): 15 s (8 steps) and 20 s (7 steps) on 4 vCPUs.", "r²SCAN single point, 2 runs (12 atoms): 12 s (280 k-points) and 16 s (270 k-points) on 4 vCPUs (AMD EPYC).", "r²SCAN single point with band energies (12 atoms, 60 k-points, bands at 130 k-points): 10 s on 16 vCPUs (AMD EPYC).", "r²SCAN single point with band energies, 5 runs (12 atoms, 60 k-points): from 8 s (bands at 15 k-points) to 22 s (bands at 43 k-points) on 4 vCPUs (AMD EPYC), summing to 76 s.", "r²SCAN single point with Berry-phase polarisation, 7 runs (12 atoms): from 37 s (360 k-points) to 71 s (300 k-points) on 4 vCPUs (AMD EPYC), summing to 7.1 min.", "r²SCAN single point with Berry-phase polarisation, 9 runs (12 atoms, 360 k-points): 22 to 55 s each on 16 vCPUs (AMD EPYC), summing to 5.1 min.", "The learned potential PET-OMat, screening of polarisation-switching paths (12 atoms, 4 paths): 24 s on 4 vCPUs (Intel Xeon).", "Together these used 2.1 vCPU-hours."]}}